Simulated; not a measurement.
{"series": "Sb adatoms on faces of Rh", "what_changes": "the face", "about": "These values are gathered from the members' own records, and the series may have further members that aren't given here. A pair of members is compared in the methods that have both. The methods disagree on it if two put it in opposite orders, each by more than any stated margin, and it's otherwise too close to tell if one is within that margin. Signs are counted likewise. A percentage is null where the mean size is within the margin. Agreement between methods doesn't show that they're right.", "quantities": [{"quantity": "barrier for hopping, in the easiest direction, in eV", "methods_and_checks": ["Plane-wave PAW in the DFT code. Sites and paths were searched on a learned potential that was corrected to each member's first method, and were converged in every semilocal one, while any hybrid's values are single points. A barrier for hopping is the highest saddle on the lowest route that was found from the adatom's lowest site to a copy of it, less that site's energy. On flat faces, mostly of metals, r²SCAN+rVV10's barriers have a median error of 26% against 87 measurements, which misses our mark of 20%."], "members": [{"member": "Rh(100)", "note": "Its own record lists a doubt.", "r²SCAN+rVV10": 1.065, "PBEsol": 1.062, "RPBE": 0.943}, {"member": "Rh(110)", "note": "Its own record lists a doubt.", "PBEsol": 0.604, "r²SCAN+rVV10": 0.548, "RPBE": 0.526}, {"member": "Rh(111)", "note": "Its own record lists a doubt.", "PBEsol": 0.214, "r²SCAN+rVV10": 0.233, "RPBE": 0.21}], "agreement": {"margin": 0.02, "all methods": {"on_each_member's_sign": {"agree": 3, "disagree": 0}, "on_each_pair's_order": {"agree": 3, "disagree": 0}}, "PBEsol against r²SCAN+rVV10": {"on_each_member's_sign": {"agree": 3, "disagree": 0}, "on_each_pair's_order": {"agree": 3, "disagree": 0}, "mean_difference": 0.0113, "mean_absolute_difference_as_percent_of_the_mean_size": 4.2, "mean_absolute_difference_in_changes_between_members_as_percent_of_their_mean_size": 9.0}, "RPBE against r²SCAN+rVV10": {"on_each_member's_sign": {"agree": 3, "disagree": 0}, "on_each_pair's_order": {"agree": 3, "disagree": 0}, "mean_difference": -0.0557, "mean_absolute_difference_as_percent_of_the_mean_size": 9.0, "mean_absolute_difference_in_changes_between_members_as_percent_of_their_mean_size": 12.0}}}, {"quantity": "barrier for exchange with a surface atom, in eV", "methods_and_checks": ["Plane-wave PAW in the DFT code. Sites and paths were searched on a learned potential that was corrected to each member's first method, and were converged in every semilocal one, while any hybrid's values are single points. In an exchange the adatom takes a surface atom's place, and that atom becomes the adatom. On flat faces, mostly of metals, r²SCAN+rVV10's barriers have a median error of 26% against 87 measurements, which misses our mark of 20%."], "members": [{"member": "Rh(100)", "note": "Its own record lists a doubt.", "r²SCAN+rVV10": 1.601, "PBEsol": 1.739, "RPBE": 1.438}, {"member": "Rh(110)", "note": "Its own record lists a doubt.", "PBEsol": 1.153, "r²SCAN+rVV10": 1.074, "RPBE": 0.982}], "agreement": {"margin": 0.02, "all methods": {"on_each_member's_sign": {"agree": 2, "disagree": 0}, "on_each_pair's_order": {"agree": 1, "disagree": 0}}, "PBEsol against r²SCAN+rVV10": {"on_each_member's_sign": {"agree": 2, "disagree": 0}, "on_each_pair's_order": {"agree": 1, "disagree": 0}, "mean_difference": 0.109, "mean_absolute_difference_as_percent_of_the_mean_size": 8.1, "mean_absolute_difference_in_changes_between_members_as_percent_of_their_mean_size": 11.2}, "RPBE against r²SCAN+rVV10": {"on_each_member's_sign": {"agree": 2, "disagree": 0}, "on_each_pair's_order": {"agree": 1, "disagree": 0}, "mean_difference": -0.128, "mean_absolute_difference_as_percent_of_the_mean_size": 9.5, "mean_absolute_difference_in_changes_between_members_as_percent_of_their_mean_size": 13.5}}}, {"quantity": "adsorption energy, in eV", "methods_and_checks": ["Plane-wave PAW in the DFT code. Sites and paths were searched on a learned potential that was corrected to each member's first method, and were converged in every semilocal one, while any hybrid's values are single points. An adsorption energy is from the clean slab and the free atom, and is negative where the atom binds. Against 26 measured adsorption energies of metal atoms, nearly all on metals, r²SCAN+rVV10's median error is 26% (0.53 eV; always guessing the measured median gives 15%), and it binds too strongly in 21. That misses our mark of 10%."], "members": [{"member": "Rh(100)", "note": "Its own record lists a doubt.", "r²SCAN+rVV10": -5.532, "PBEsol": -5.714, "RPBE": -4.6}, {"member": "Rh(110)", "note": "Its own record lists a doubt.", "PBEsol": -5.777, "r²SCAN+rVV10": -5.396, "RPBE": -4.582}, {"member": "Rh(111)", "note": "Its own record lists a doubt.", "PBEsol": -5.002, "r²SCAN+rVV10": -4.771, "RPBE": -3.981}], "agreement": {"margin": 0.02, "all methods": {"on_each_member's_sign": {"agree": 3, "disagree": 0}, "on_each_pair's_order": {"agree": 2, "disagree": 1}}, "PBEsol against r²SCAN+rVV10": {"on_each_member's_sign": {"agree": 3, "disagree": 0}, "on_each_pair's_order": {"agree": 2, "disagree": 1}, "mean_difference": -0.265, "mean_absolute_difference_as_percent_of_the_mean_size": 5.1, "mean_absolute_difference_in_changes_between_members_as_percent_of_their_mean_size": 26.1}, "RPBE against r²SCAN+rVV10": {"on_each_member's_sign": {"agree": 3, "disagree": 0}, "on_each_pair's_order": {"agree": 2, "disagree": 0, "too_close_to_tell": 1}, "mean_difference": 0.845, "mean_absolute_difference_as_percent_of_the_mean_size": 16.2, "mean_absolute_difference_in_changes_between_members_as_percent_of_their_mean_size": 18.7}}}]}